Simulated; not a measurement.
{"formula": "Cs3CdI5", "space_group": "Pnma", "property": "spin–orbit splittings at the band edges", "method": {"name": "r²SCAN with spin–orbit coupling", "program": "dft", "known_error": "In our tests on 11 semiconductors with no atom heavier than tellurium, r²SCAN's split-off energies were typically 5% under the measured ones (in Carrier and Wei, arXiv:cond-mat/0403409), while its gaps are usually too narrow, and its spin splittings have had only one test against measurement (Sakano et al., arXiv:1205.3005)."}, "notes": ["The bands, and so the gap, were made self-consistent with spin–orbit coupling, with no atom moved.", "The crystal has an inversion, which with time reversal keeps every level twofold, so no band's spins are split.", "The remaining notes are on the crystal's structure and ground state.", "The gap of a halide in r²SCAN+rVV10 is typically 25 to 35% too narrow, by our tests.", "With spin–orbit coupling a gap in r²SCAN+rVV10 is usually too narrow, so it needn't be nearer the real one than the gap without."], "caution": "The crystal's structure or ground state is in some doubt; see the notes after the results.", "values": {"r²SCAN_gap_without_the_coupling_eV": 3.39, "r²SCAN_gap_with_the_coupling_eV": 3.16, "valence_top_at": "Γ", "conduction_bottom_at": "Γ", "valence_spin_splitting_meV": 0, "valence_spin_splitting_coefficient_α_eV_Å": 0, "conduction_spin_splitting_meV": 0, "conduction_spin_splitting_coefficient_α_eV_Å": 0}, "structure": {"cell": {"a": 9.924, "b": 11.838, "c": 14.641}, "sites": [["Cs", "4c", 0.0735, 0.25, 0.0513], ["Cs", "8d", 0.074, 0.0135, 0.3283], ["Cd", "4c", 0.1897, 0.25, 0.6068], ["I", "4c", 0.1294, 0.25, 0.7925], ["I", "4c", 0.3156, 0.25, 0.2647], ["I", "4c", 0.4524, 0.25, 0.9963], ["I", "8d", 0.1885, 0.5473, 0.0609]], "relaxed_in": "r²SCAN+rVV10", "starting_structure": "a calculated one from the Materials Project"}, "ground_state": {"method": "r²SCAN+rVV10", "program": "dft", "energy_above_hull_meV_per_atom": 0, "magnetic_order": "none"}, "notes_on_the_results": {"notes": ["Without the coupling, neither edge is a threefold level that lies clear of the other bands, so no split-off energy is given.", "The remaining notes are on the crystal's structure and ground state.", "The ground state's band edges weren't searched for again with spin–orbit coupling, so its gap with that may be too wide."]}, "run_times": {"this_property": ["r²SCAN single point (36 atoms, 8 k-points): 41 s on 4 vCPUs (Intel Xeon).", "r²SCAN single point (36 atoms, 24 k-points): 25 s on 16 vCPUs (Intel Xeon).", "r²SCAN single point with band energies, 2 runs (36 atoms, 8 k-points): 30 s (bands at 4 k-points) and 79 s (bands at 33 k-points) on 16 vCPUs (Intel Xeon).", "r²SCAN+SOC single point with band energies (36 atoms, 8 k-points, with a search for the band edges over many further k-points): 2.4 min on 16 vCPUs (Intel Xeon).", "Together these used 77 vCPU-minutes."]}}